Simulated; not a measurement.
{"formula": "ScRu", "space_group": "Imma", "property": "electric field gradients and quadrupole couplings", "method": {"name": "r²SCAN", "program": "dft", "known_error": "In our tests on 74 crystals, 83 quadrupole couplings of various elements lay typically 10% from the measured ones, and within 25% four times in five, though small ones can be far off."}, "notes": ["The gradients are for atoms at rest. Vzz is the tensor's principal value of largest size. A coupling is the size of eQVzz/h, for the isotope's tabulated quadrupole moment Q (Stone, IAEA, INDC(NDS)-0833, 2021)."], "caution": "Some of these results are doubtful; see the notes after them.", "values": {"sites": {"Sc": {"Vzz_1e21_V_per_m2": -2.44, "asymmetry": 0.28, "Vzz_axis": "along b", "isotope": "45Sc", "quadrupole_coupling_size_MHz": 13.0, "highest_NQR_line_MHz": 2.76}, "Ru": {"Vzz_1e21_V_per_m2": 3.33, "asymmetry": 0.35, "isotope": "101Ru", "quadrupole_coupling_size_MHz": 37.1, "highest_NQR_line_MHz": 10.9}}}, "structure": {"cell": {"a": 3.183, "b": 4.356, "c": 9.577}, "sites": [["Sc", "4e", 0, 0.25, 0.1133], ["Ru", "4e", 0, 0.25, 0.6356]], "relaxed_in": "r²SCAN", "starting_structure": "a calculated one from the Alexandria database"}, "ground_state": {"method": "r²SCAN", "program": "dft", "energy_above_hull_meV_per_atom": 97, "magnetic_order": "none"}, "notes_on_the_results": {"notes": ["At Ru, a coarser mesh of k-points may change the gradient by up to a quarter, or by 0.04 × 10²¹ V/m² where it is small.", "The remaining notes are on the crystal's structure and ground state.", "The crystal lies 97 meV per atom above another structure of this formula, a measured one (COD 1523180) in space group Pm-3m."]}, "run_times": {"this_property": ["r²SCAN single point with electric field gradients, 2 runs (4 atoms): 12 s (6,000 k-points) and 52 s (15,552 k-points) on 16 vCPUs (Intel Xeon)."]}}